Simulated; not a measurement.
{"formula": "Ba2SrTe3", "space_group": "P-3m1", "property": "lattice thermal conductivity", "of": {"temperature_K": 600}, "method": {"name": "the phonons' Boltzmann equation with three-phonon, four-phonon and isotope scattering, and wave-like tunnelling between branches, on forces from r²SCAN+rVV10", "program": "The DFT code, phono3py 4.13 and FourPhonon 1.3, with our own scripts for the force constants", "known_error": "In our test of r²SCAN near 300 K on 44 crystals that are bonded in three dimensions, it lay typically 13% above single crystals' measured values and 50% above polycrystals', and one in ten was off by a factor of 2."}, "notes": ["Ba and Sr are ordered here on sites with like surroundings, over which a real sample may mix them at random. The conductivity is the ordered model's. Scattering by disorder is left out, so the disordered alloy's may be several times lower, above all where it mixes unlike masses.", "The conductivity is a mean over directions, for the perfect lattice as it is at 0 K, whether or not that survives to this temperature.", "The force constants were fitted to the forces in 124 randomly displaced supercells, with Born charges found by perturbation theory with r²SCAN.", "The strongest bonds set the cubic forces' share, which says little of a loosely held atom.", "The carriers' medians are weighted by the heat that each mode carries, and that of the free path needn't be the product of the other two. These medians follow whichever modes still carry the heat, so more scattering can raise them.", "Branches are counted from the lowest at each wavevector.", "The phonons' mesh has 2,023 wavevectors, and a listed mode's share of the heat is that of all its equivalent wavevectors together. The modes nearest Γ also stand for the longer waves that the mesh misses, so their shares, and those of the lowest frequencies, depend on the mesh. The four-phonon rates are sampled at random, so the lifetime and share of a mode that is scattered mostly that way can be far off.", "Tunnelling between branches is in the conductivity, and is left out of the shares of the heat and of the medians.", "An element's sites are numbered in the order in which the structure lists them.", "Wavevectors q are in the reciprocal axes of the conventional cell.", "The values leave out spin–orbit coupling.", "The remaining notes are on the crystal's structure and ground state.", "The gap in r²SCAN+rVV10 is typically 20 to 30% too narrow, by our tests.", "With spin–orbit coupling a gap in r²SCAN+rVV10 is usually too narrow, so it needn't be nearer the real one than the gap without."], "values": {"conductivity_W_per_m_K": 2.9, "conductivity_by_axis_W_per_m_K": {"a": 2.9, "b": 2.9, "c": 3.0}, "isotopically_pure_conductivity_W_per_m_K": 2.9, "conductivity_in_100_nm_grains_W_per_m_K": 2.4, "frequency_below_which_heat_is_carried_in_100_nm_grains_cm-1": {"50%": 54, "90%": 88}, "percent_of_heat_by_the_lowest_three_branches_in_100_nm_grains": 49, "lattice_thermal_diffusivity_mm2_per_s": 2.9, "isochoric_heat_capacity_MJ_per_m3_K": 1.0, "heat_carriers": {"median_free_path_nm": 14, "median_speed_km_per_s": 1.7, "median_lifetime_ps": 7.2, "percent_of_heat_capacity_that_carries_half_the_heat": 7.4}, "frequency_below_which_heat_is_carried_cm-1": {"50%": 50, "90%": 86}, "percent_of_heat_by_frequency_cm-1": {"0 to 10": 3, "10 to 20": 8, "20 to 30": 10, "30 to 40": 13, "40 to 50": 15, "50 to 60": 15, "60 to 70": 13, "70 to 80": 7, "80 to 90": 9, "90 to 100": 4, "over 100": 3}, "percent_of_heat_by_branch": {"1": 22, "2": 18, "3": 16, "4": 8, "5": 8, "6": 8, "7 to 18": 20}, "modes_that_carry_the_most_heat": [{"branch": 2, "at": "q = (1/17, 0, 1/7)", "equivalent_wavevectors": 6, "frequency_cm-1": 10, "speed_km_per_s": 1.6, "lifetime_ps": 170, "percent_of_heat": 1.4}, {"branch": 1, "at": "q = (1/17, 0, 1/7)", "equivalent_wavevectors": 6, "frequency_cm-1": 10, "speed_km_per_s": 1.6, "lifetime_ps": 180, "percent_of_heat": 1.3}, {"branch": 3, "at": "q = (0, 0, 1/7)", "equivalent_wavevectors": 2, "frequency_cm-1": 13, "speed_km_per_s": 3.2, "lifetime_ps": 110, "percent_of_heat": 1.2}, {"branch": 1, "at": "q = (1/17, 1/17, 0)", "equivalent_wavevectors": 6, "frequency_cm-1": 13, "speed_km_per_s": 1.6, "lifetime_ps": 170, "percent_of_heat": 1.1}, {"branch": 3, "at": "q = (1/17, 0, 0)", "equivalent_wavevectors": 6, "frequency_cm-1": 16, "speed_km_per_s": 3.7, "lifetime_ps": 16, "percent_of_heat": 0.8}, {"branch": 3, "at": "q = (0, 1/17, 1/7)", "equivalent_wavevectors": 6, "frequency_cm-1": 20, "speed_km_per_s": 3.3, "lifetime_ps": 22, "percent_of_heat": 0.7}, {"branch": 1, "at": "q = (2/17, 1/17, 1/7)", "equivalent_wavevectors": 12, "frequency_cm-1": 20, "speed_km_per_s": 1.5, "lifetime_ps": 75, "percent_of_heat": 0.7}, {"branch": 1, "at": "q = (1/17, 1/17, 2/7)", "equivalent_wavevectors": 12, "frequency_cm-1": 18, "speed_km_per_s": 1.7, "lifetime_ps": 52, "percent_of_heat": 0.6}], "heat_capacity_weighted_anharmonic_linewidth_percent_of_frequency": 2.4, "that_linewidth_without_four_phonon_scattering_percent": 1.2, "cubic_forces_at_classical_thermal_displacements_percent_of_harmonic": 28, "four_phonon_percent_of_heat_carrying_phonons_scattering": 24, "tunnelling_percent_of_conductivity": 7}, "structure": {"cell": {"a": 4.876, "c": 11.961}, "sites": [["Ba", "2d", "1/3", "2/3", 0.3277], ["Sr", "1a", 0, 0, 0], ["Te", "1b", 0, 0, 0.5], ["Te", "2d", "1/3", "2/3", 0.8446]], "relaxed_in": "r²SCAN+rVV10", "starting_structure": "a calculated one from the Open Quantum Materials Database"}, "ground_state": {"method": "r²SCAN+rVV10", "program": "dft", "energy_above_hull_meV_per_atom": 6, "magnetic_order": "none"}, "notes_on_the_results": {"notes": ["The conductivity would be 49% higher without four-phonon scattering, and 3% lower in the relaxation-time approximation. The rise without four-phonon scattering is more than those collisions' share suggests, partly since it rests on modes with little other scattering, which are sampled coarsely.", "Our own correction for the longest sound waves, which phono3py's mesh samples poorly, gives 3% of the conductivity.", "The grains' walls are taken to scatter every phonon. The conductivity in grains includes 0.19 W/(m K) of tunnelling, which was calculated again with the walls' scattering added to the modes' widths.", "Tunnelling isn't calculated again for the mean values without four-phonon scattering and with one isotope of each element, but is held at 0.19 W/(m K).", "By the fitted force constants, the lowest optical mode at Γ is 58 cm⁻¹, moving the atoms mostly perpendicular to c, with 63% of its kinetic energy on Ba and 37% on Te (37% on Te2); and the lowest mode of the waves that double the cell, at A, is 31 cm⁻¹, moving the atoms mostly perpendicular to c, with 55% of its kinetic energy on Ba and 45% on Te (31% on Te1 and 15% on Te2). Under 40 cm⁻¹ the fit can be off by tens of cm⁻¹, and can hide a weak instability. A mode can be low because its atoms are heavy, so these shares needn't show which atom is held most loosely.", "A separate calculation of its harmonic spectrum, by frozen waves, found no imaginary mode at its own wavevectors."]}, "run_times": {"this_property": ["Drawing of randomly displaced supercells: 1 s on 4 vCPUs (AMD EPYC).", "r²SCAN+rVV10 single point, 112 runs: from 8 s (24 atoms, 8 k-points) to 16 s (30 atoms, 2×2×2 k-mesh) on 16 vCPUs (AMD EPYC), summing to 20 min.", "r²SCAN+rVV10 single point, 16 runs (18 atoms, 2×2×2 k-mesh): 8 to 17 s each on 4 vCPUs (AMD EPYC), summing to 3.9 min.", "r²SCAN DFPT permittivity and Born charges with their ground state (6 atoms, 72 k-points, further k-points of its own for the field's response): 20 s on 4 vCPUs (AMD EPYC).", "phono3py and FourPhonon, phonon Boltzmann transport with three-phonon scattering and randomly sampled four-phonon processes, after a fit of force constants to given forces (6 atoms, 2,023 three-phonon q-points): 3.5 min on 16 vCPUs (AMD EPYC).", "Together these used 6.6 vCPU-hours."]}}